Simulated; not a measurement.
{"series": "on amorphous InGaZnO₄ with 6.9 OH per nm²: first SiH₂L₂ binds at O–H and loses L as HL; and in this step the grafted group loses L as HL to another O–H", "what_changes": "the ligand L", "about": "These values are gathered from the members' own records, and the series may have further members that aren't given here. A pair of members is compared in the methods that have both. The methods disagree on it if two put it in opposite orders, each by more than any stated margin, and it's otherwise too close to tell if one is within that margin. Signs are counted likewise. A percentage is null where the mean size is within the margin. Agreement between methods doesn't show that they're right.", "quantities": [{"quantity": "the barrier from the lowest earlier minimum on the surface to the saddle, in eV", "methods_and_checks": ["Plane-wave PAW DFT on slabs in the DFT code, with no zero-point terms. A learned potential proposed the structures, r²SCAN+rVV10 converged them, and any other method is a single point on those. This sort of step missed our check against measurements. Against 4 measured apparent activation energies, of silanes with silica's OH and of water with Al–CH₃, with zero-point terms added, r²SCAN+rVV10 was off by 0.27 eV on average (31% of their mean size), and too low in 2. On the same structures the error was 0.26 eV (30%) in HSE06-D3(BJ), 0.28 eV (33%) in rev-vdW-DF2, 0.48 eV (56%) in RPBE. Of 5 differences over 0.3 eV between those cases, r²SCAN+rVV10 had the right sign in 3, and was off by 0.45 eV (55%) on average. One reference was measured in supercritical CO₂, and one is our slope through two measured rates. No barrier of a metal precursor, or on a nitride, was checked. As a rough test of energies, one molecule's ligand exchanges in r²SCAN+rVV10 released this share of a whole cycle's measured heat, which includes the film's condensation: 72% for Al₂O₃. RPBE has no dispersion term, so can put a state that dispersion binds, as it does a large adsorbed molecule, far too high. The methods' agreement is therefore also counted without it."], "members": [{"member": "Cl", "note": "Its own record lists a doubt. Its step draws two distant sites together, and its energies may be far lower at a closer pair. It lies at whichever site of one amorphous patch its own search chose, so a difference from another member can be that of their sites.", "r²SCAN+rVV10": 0.63, "HSE06-D3(BJ)": 0.64, "rev-vdW-DF2": 0.69, "RPBE": 0.92, "ωB97M-V": 0.68}, {"member": "I", "note": "Its own record lists a doubt. It lies at whichever site of one amorphous patch its own search chose, so a difference from another member can be that of their sites. Its saddle is very loose, or another motion's.", "r²SCAN+rVV10": 0.61, "HSE06-D3(BJ)": 0.59, "rev-vdW-DF2": 0.54, "RPBE": 0.74, "ωB97M-V": 0.55}, {"member": "NEt₂", "note": "Its own record lists a doubt. Its step draws two distant sites together, and its energies may be far lower at a closer pair. Its largest rise ends at a product far above its lowest. It lies at whichever site of one amorphous patch its own search chose, so a difference from another member can be that of their sites.", "r²SCAN+rVV10": 0.83, "HSE06-D3(BJ)": 0.87, "rev-vdW-DF2": 0.74, "RPBE": 0.87, "ωB97M-V": 0.87}, {"member": "NHtBu", "note": "Only a part of the step has a saddle."}], "agreement": {"margin": 0.03, "all methods but RPBE": {"on_each_member's_sign": {"agree": 3, "disagree": 0}, "on_each_pair's_order": {"agree": 2, "disagree": 0, "too_close_to_tell": 1}}, "all methods": {"on_each_member's_sign": {"agree": 3, "disagree": 0}, "on_each_pair's_order": {"agree": 1, "disagree": 1, "too_close_to_tell": 1}}, "HSE06-D3(BJ) against r²SCAN+rVV10": {"on_each_member's_sign": {"agree": 3, "disagree": 0}, "on_each_pair's_order": {"agree": 2, "disagree": 0, "too_close_to_tell": 1}, "mean_difference": 0.01, "mean_absolute_difference_as_percent_of_the_mean_size": 3.4, "mean_absolute_difference_in_changes_between_members_as_percent_of_their_mean_size": 27.3}, "rev-vdW-DF2 against r²SCAN+rVV10": {"on_each_member's_sign": {"agree": 3, "disagree": 0}, "on_each_pair's_order": {"agree": 2, "disagree": 0, "too_close_to_tell": 1}, "mean_difference": -0.0333, "mean_absolute_difference_as_percent_of_the_mean_size": 10.6, "mean_absolute_difference_in_changes_between_members_as_percent_of_their_mean_size": 68.2}, "ωB97M-V against r²SCAN+rVV10": {"on_each_member's_sign": {"agree": 3, "disagree": 0}, "on_each_pair's_order": {"agree": 2, "disagree": 0, "too_close_to_tell": 1}, "mean_difference": 0.01, "mean_absolute_difference_as_percent_of_the_mean_size": 7.2, "mean_absolute_difference_in_changes_between_members_as_percent_of_their_mean_size": 50.0}, "RPBE against r²SCAN+rVV10": {"on_each_member's_sign": {"agree": 3, "disagree": 0}, "on_each_pair's_order": {"agree": 1, "disagree": 1, "too_close_to_tell": 1}, "mean_difference": 0.153, "mean_absolute_difference_as_percent_of_the_mean_size": 22.2, "mean_absolute_difference_in_changes_between_members_as_percent_of_their_mean_size": 113.6}}}, {"quantity": "the largest rise on the whole way from the reactants to the products, any desorption included, in eV", "methods_and_checks": ["Plane-wave PAW DFT on slabs in the DFT code, with no zero-point terms. A learned potential proposed the structures, r²SCAN+rVV10 converged them, and any other method is a single point on those. This sort of step missed our check against measurements. Against 4 measured apparent activation energies, of silanes with silica's OH and of water with Al–CH₃, with zero-point terms added, r²SCAN+rVV10 was off by 0.27 eV on average (31% of their mean size), and too low in 2. On the same structures the error was 0.26 eV (30%) in HSE06-D3(BJ), 0.28 eV (33%) in rev-vdW-DF2, 0.48 eV (56%) in RPBE. Of 5 differences over 0.3 eV between those cases, r²SCAN+rVV10 had the right sign in 3, and was off by 0.45 eV (55%) on average. One reference was measured in supercritical CO₂, and one is our slope through two measured rates. No barrier of a metal precursor, or on a nitride, was checked. As a rough test of energies, one molecule's ligand exchanges in r²SCAN+rVV10 released this share of a whole cycle's measured heat, which includes the film's condensation: 72% for Al₂O₃. RPBE has no dispersion term, so can put a state that dispersion binds, as it does a large adsorbed molecule, far too high. The methods' agreement is therefore also counted without it."], "members": [{"member": "Cl", "note": "Its own record lists a doubt. Its step draws two distant sites together, and its energies may be far lower at a closer pair. It lies at whichever site of one amorphous patch its own search chose, so a difference from another member can be that of their sites.", "r²SCAN+rVV10": 0.67, "HSE06-D3(BJ)": 0.65, "rev-vdW-DF2": 0.69, "RPBE": 0.92, "ωB97M-V": 0.68}, {"member": "I", "note": "Its own record lists a doubt. It lies at whichever site of one amorphous patch its own search chose, so a difference from another member can be that of their sites.", "r²SCAN+rVV10": 0.99, "HSE06-D3(BJ)": 1.08, "rev-vdW-DF2": 0.85, "RPBE": 0.74, "ωB97M-V": 0.95}, {"member": "NEt₂", "note": "Its own record lists a doubt. Its step draws two distant sites together, and its energies may be far lower at a closer pair. Its largest rise ends at a product far above its lowest. It lies at whichever site of one amorphous patch its own search chose, so a difference from another member can be that of their sites.", "r²SCAN+rVV10": 1.61, "HSE06-D3(BJ)": 1.68, "rev-vdW-DF2": 1.49, "RPBE": 1.09, "ωB97M-V": 1.65}, {"member": "NHtBu", "note": "Its own record lists a doubt. Its step draws two distant sites together, and its energies may be far lower at a closer pair. Its largest rise ends at a product far above its lowest. It lies at whichever site of one amorphous patch its own search chose, so a difference from another member can be that of their sites.", "r²SCAN+rVV10": 1.3, "HSE06-D3(BJ)": 1.33, "rev-vdW-DF2": 1.17, "RPBE": 0.63, "ωB97M-V": 1.3}], "agreement": {"margin": 0.03, "all methods but RPBE": {"on_each_member's_sign": {"agree": 4, "disagree": 0}, "on_each_pair's_order": {"agree": 6, "disagree": 0}}, "all methods": {"on_each_member's_sign": {"agree": 4, "disagree": 0}, "on_each_pair's_order": {"agree": 3, "disagree": 3}}, "HSE06-D3(BJ) against r²SCAN+rVV10": {"on_each_member's_sign": {"agree": 4, "disagree": 0}, "on_each_pair's_order": {"agree": 6, "disagree": 0}, "mean_difference": 0.0425, "mean_absolute_difference_as_percent_of_the_mean_size": 4.6, "mean_absolute_difference_in_changes_between_members_as_percent_of_their_mean_size": 11.8}, "rev-vdW-DF2 against r²SCAN+rVV10": {"on_each_member's_sign": {"agree": 4, "disagree": 0}, "on_each_pair's_order": {"agree": 6, "disagree": 0}, "mean_difference": -0.0925, "mean_absolute_difference_as_percent_of_the_mean_size": 9.0, "mean_absolute_difference_in_changes_between_members_as_percent_of_their_mean_size": 15.7}, "ωB97M-V against r²SCAN+rVV10": {"on_each_member's_sign": {"agree": 4, "disagree": 0}, "on_each_pair's_order": {"agree": 6, "disagree": 0}, "mean_difference": 0.0025, "mean_absolute_difference_as_percent_of_the_mean_size": 2.0, "mean_absolute_difference_in_changes_between_members_as_percent_of_their_mean_size": 8.0}, "RPBE against r²SCAN+rVV10": {"on_each_member's_sign": {"agree": 4, "disagree": 0}, "on_each_pair's_order": {"agree": 3, "disagree": 3}, "mean_difference": -0.297, "mean_absolute_difference_as_percent_of_the_mean_size": 37.0, "mean_absolute_difference_in_changes_between_members_as_percent_of_their_mean_size": 96.8}}}, {"quantity": "the reaction energy, in eV", "methods_and_checks": ["Plane-wave PAW DFT on slabs in the DFT code, with no zero-point terms. A learned potential proposed the structures, r²SCAN+rVV10 converged them, and any other method is a single point on those. This sort of step missed our check against measurements. Against 4 measured apparent activation energies, of silanes with silica's OH and of water with Al–CH₃, with zero-point terms added, r²SCAN+rVV10 was off by 0.27 eV on average (31% of their mean size), and too low in 2. On the same structures the error was 0.26 eV (30%) in HSE06-D3(BJ), 0.28 eV (33%) in rev-vdW-DF2, 0.48 eV (56%) in RPBE. Of 5 differences over 0.3 eV between those cases, r²SCAN+rVV10 had the right sign in 3, and was off by 0.45 eV (55%) on average. One reference was measured in supercritical CO₂, and one is our slope through two measured rates. No barrier of a metal precursor, or on a nitride, was checked. As a rough test of energies, one molecule's ligand exchanges in r²SCAN+rVV10 released this share of a whole cycle's measured heat, which includes the film's condensation: 72% for Al₂O₃. RPBE has no dispersion term, so can put a state that dispersion binds, as it does a large adsorbed molecule, far too high. The methods' agreement is therefore also counted without it."], "members": [{"member": "Cl", "note": "Its own record lists a doubt. Its step draws two distant sites together, and its energies may be far lower at a closer pair. It lies at whichever site of one amorphous patch its own search chose, so a difference from another member can be that of their sites.", "r²SCAN+rVV10": 0.5, "HSE06-D3(BJ)": 0.55, "rev-vdW-DF2": 0.52, "RPBE": 0.27, "ωB97M-V": 0.51}, {"member": "I", "note": "Its own record lists a doubt. It lies at whichever site of one amorphous patch its own search chose, so a difference from another member can be that of their sites.", "r²SCAN+rVV10": 0.35, "HSE06-D3(BJ)": 0.52, "rev-vdW-DF2": 0.34, "RPBE": 0.0, "ωB97M-V": 0.35}, {"member": "NEt₂", "note": "Its own record lists a doubt. Its step draws two distant sites together, and its energies may be far lower at a closer pair. Its largest rise ends at a product far above its lowest. It lies at whichever site of one amorphous patch its own search chose, so a difference from another member can be that of their sites.", "r²SCAN+rVV10": 0.17, "HSE06-D3(BJ)": 0.24, "rev-vdW-DF2": 0.2, "RPBE": -0.67, "ωB97M-V": 0.2}, {"member": "NHtBu", "note": "Its own record lists a doubt. Its step draws two distant sites together, and its energies may be far lower at a closer pair. Its largest rise ends at a product far above its lowest. It lies at whichever site of one amorphous patch its own search chose, so a difference from another member can be that of their sites.", "r²SCAN+rVV10": 0.24, "HSE06-D3(BJ)": 0.33, "rev-vdW-DF2": 0.28, "RPBE": -0.49, "ωB97M-V": 0.25}], "agreement": {"margin": 0.03, "all methods but RPBE": {"on_each_member's_sign": {"agree": 4, "disagree": 0}, "on_each_pair's_order": {"agree": 5, "disagree": 0, "too_close_to_tell": 1}}, "all methods": {"on_each_member's_sign": {"agree": 1, "disagree": 2, "too_close_to_tell": 1}, "on_each_pair's_order": {"agree": 5, "disagree": 0, "too_close_to_tell": 1}}, "HSE06-D3(BJ) against r²SCAN+rVV10": {"on_each_member's_sign": {"agree": 4, "disagree": 0}, "on_each_pair's_order": {"agree": 5, "disagree": 0, "too_close_to_tell": 1}, "mean_difference": 0.095, "mean_absolute_difference_as_percent_of_the_mean_size": 30.2, "mean_absolute_difference_in_changes_between_members_as_percent_of_their_mean_size": 34.5}, "rev-vdW-DF2 against r²SCAN+rVV10": {"on_each_member's_sign": {"agree": 4, "disagree": 0}, "on_each_pair's_order": {"agree": 6, "disagree": 0}, "mean_difference": 0.02, "mean_absolute_difference_as_percent_of_the_mean_size": 7.9, "mean_absolute_difference_in_changes_between_members_as_percent_of_their_mean_size": 14.5}, "ωB97M-V against r²SCAN+rVV10": {"on_each_member's_sign": {"agree": 4, "disagree": 0}, "on_each_pair's_order": {"agree": 6, "disagree": 0}, "mean_difference": 0.0125, "mean_absolute_difference_as_percent_of_the_mean_size": 4.0, "mean_absolute_difference_in_changes_between_members_as_percent_of_their_mean_size": 8.2}, "RPBE against r²SCAN+rVV10": {"on_each_member's_sign": {"agree": 1, "disagree": 2, "too_close_to_tell": 1}, "on_each_pair's_order": {"agree": 6, "disagree": 0}, "mean_difference": -0.537, "mean_absolute_difference_as_percent_of_the_mean_size": 170.6, "mean_absolute_difference_in_changes_between_members_as_percent_of_their_mean_size": 200.9}}}]}